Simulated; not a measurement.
{"formula": "Cs6Au2Br3Cl", "space_group": "C2/m", "property": "Mössbauer parameters", "of": {"nucleus": "197Au"}, "method": {"name": "r²SCAN+rVV10", "program": "dft", "known_error": "Those of linear gold(I) were 11 to 38% too small, and those of square-planar gold(III) up to 1.9 mm/s off, most of all where the measured one is near zero."}, "notes": ["Spin–orbit coupling is left out, which can move the gradients at and beside Au. In our tests it moved some heavy elements' by next to nothing, and Bi's in Bi₂Se₃ by over half.", "The line was fitted to shifts from −1.47 to +2.45 mm/s, so one outside that range may be further off.", "The remaining notes are on the crystal's structure and ground state.", "In our tests on compounds of Rh, Ir, Pd, Pt or Au with oxygen or a halogen, the gap in r²SCAN+rVV10 was typically 30 to 50% narrower than HSE06's, which may itself be too wide."], "values": {"sites": {"Au": {"isomer_shift_mm_per_s": null, "quadrupole_splitting_mm_per_s": 0.03, "Vzz_1e21_V_per_m2": 0.31, "asymmetry": 0.22, "Vzz_axis": "at 44° to its shortest bond (to Cs)"}}}, "structure": {"cell": {"a": 22.041, "b": 5.038, "c": 10.136, "beta": 103.49}, "sites": [["Cs", "4i", 0.1632, 0, 0.5842], ["Cs", "4i", 0.1668, 0, 0.0851], ["Cs", "4i", 0.4999, 0, 0.7411], ["Au", "4i", 0.3335, 0, 0.1648], ["Br", "2a", 0, 0, 0], ["Br", "4i", 0.332, 0, 0.6636], ["Cl", "2c", 0, 0, 0.5]], "relaxed_in": "r²SCAN+rVV10", "starting_structure": "a calculated one from the Alexandria database"}, "ground_state": {"method": "r²SCAN+rVV10", "program": "dft", "energy_above_hull_meV_per_atom": 67, "magnetic_order": "none"}, "notes_on_the_results": {"notes": ["The parameters are for atoms at rest. Velocities are for the γ ray of 77.3 keV. The splitting has the sign of eQVzz, for the ground level's tabulated quadrupole moment Q of +547 mb (Stone, IAEA, INDC(NDS)-0833, 2021).", "At Au the isomer shift comes out as +8.87 mm/s.", "By Löwdin's projections in the DFT code, Au's d orbitals hold 9.83 electrons, and dxy + dx²−y² − (dxz + dyz)/2 − dz² is 0.00, with z along the axis of Vzz. These counts move charge from anions to cations, so they compare only between sites with like neighbours, and to about 0.03 electron. A positive imbalance makes Vzz more positive, but uneven p orbitals, which aren't counted, often outweigh it.", "The isomer shift is against a source in Pt, from the density at the nucleus by a straight line that is fitted to the measured shifts of 12 sites. It misses those by nearly a fifth of their range, so the shift isn't given as a value."]}, "run_times": {"this_property": ["r²SCAN+rVV10 single point with electric field gradients (12 atoms, 80 k-points): 41 s on 4 vCPUs (Intel Xeon).", "r²SCAN+rVV10 single point (12 atoms, 80 k-points): 11 s on 16 vCPUs (AMD EPYC).", "Together these used 5.7 vCPU-minutes."]}}